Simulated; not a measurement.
{"formula": "CeVO4", "space_group": "I4_1/amd", "property": "the elastic constants, and the bulk, shear and Young's moduli", "method": {"name": "small strains, starting from the crystal as relaxed in PBE+D3", "program": "our DFT code", "run_in": "PBE+D3", "as_run": ["Our DFT code strained the relaxed crystal, in PBE+D3."], "in_general": "The cell is strained slightly along each independent direction, its atoms are relaxed, and the elastic constants are read from the stresses, in the ground state's own method and magnetic order. The moduli are Hill's means for a dense polycrystal at 0 K. They say how a perfect crystal gives at first, and nothing of when it yields or breaks. Our DFT code, VASP or ABINIT gives the forces and stresses, and our own scripts fit the constants to them. Outside our DFT code they also relax the atoms, and they correct VASP's stress for its cutoff.", "caveats": ["The ground state's runs didn't search the filling of the open d or f shell, so a state of lower energy, perhaps with a gap, may have been missed."]}, "notes": ["Our DFT code strained the relaxed crystal, in PBE+D3."], "caution": "Some of these results are doubtful; see the notes after them.", "values": {"bulk_modulus_in_GPa": 111, "shear_modulus_in_GPa": 41, "Young's_modulus_in_GPa": 109}, "structure": {"origin_choice": 2, "cell": {"a": 7.308, "c": 6.449}, "sites": [["Ce", "4a", 0, 0.75, 0.125], ["V", "4b", 0, 0.25, 0.375], ["O", "16h", 0, 0.0676, 0.2039]], "relaxed_in": "PBE+D3", "starting_structure": "a measured one from the Crystallography Open Database"}, "notes_on_the_results": {"notes": ["Elastic constants in GPa (atoms relaxed under strains of about 2%, x along a and y in the plane of a and b): C₁₁ = 202, C₁₂ = 29.3, C₁₃ = 72.3, C₃₃ = 279, C₄₄ = 39.1, C₆₆ = 10.9.", "A polycrystal, by Hill's mean: bulk modulus 111 GPa, shear modulus 40.9 GPa, Young's modulus 109 GPa, Poisson's ratio 0.34. The crystal is so anisotropic that the mean is only a rough guide, since Reuss's and Voigt's bounds put the shear modulus between 29.9 and 51.8 GPa."]}, "run_times": {"this_calculation": ["Our DFT code, PBE+D3 relaxation in a fixed cell for the elastic constants, 5 runs (12 atoms, 11×11×11 k-mesh, spin-polarised): from 21 s (1 step) to 8.6 min (7 steps) on 16 vCPUs (AMD EPYC), summing to 16 min."]}}